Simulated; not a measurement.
{"formula": "Eu2ZnP2", "space_group": "Cmc2_1", "property": "optical response and colour of a metal", "method": {"name": "r²SCAN", "program": "dft", "known_error": "In our tests on 21 metals, its reflectance near 633 nm missed the measured one by 4 percentage points in the median, but by 19 to 28 in copper, TiN and AuAl₂, and in an earlier test by 38 in VN."}, "notes": ["The spectrum is that of independent particles, without local fields or spin–orbit coupling. The free electrons' damping isn't calculated, but taken as 0.1 eV. The transitions between bands are smeared by 0.1 eV, and their lifetimes, which would smooth peaks and dips, are left out.", "A reflectance is a flat surface's at normal incidence, and the colour is that of its mirror reflection in daylight. They and ε are means over polarisations. The film is free-standing and has that mean ε, and the sunlight is AM1.5G. The sphere is far smaller than the wavelength, and a value for a range is a mean over photon energy. The dip is the lowest clear local minimum from 390 to 750 nm, and its place is only rough.", "These are the figures of the magnetic order that is given, and can change much with that order. The plasma energy and colour can be far off if the moments are false. r²SCAN misplaces the f levels of Eu, so the transitions from or to them are unreliable.", "The remaining notes are on the crystal's structure and ground state.", "r²SCAN can make the volume of a compound of divalent Eu 5% too small.", "r²SCAN can choose the wrong magnetic order in a metal."], "caution": "Some of these results are doubtful; see the notes after them.", "structure": {"cell": {"a": 4.129, "b": 15.745, "c": 7.221}, "sites": [["Eu", "4a", 0, 0.0354, 0], ["Eu", "4a", 0, 0.2055, 0.3317], ["Zn", "4a", 0, 0.4042, 0.1459], ["P", "4a", 0, 0.1674, 0.7274], ["P", "4a", 0, 0.4384, 0.7977]], "relaxed_in": "r²SCAN", "starting_structure": "a measured one from the Crystallography Open Database"}, "values": {"unscreened_plasma_energy_of_free_electrons_eV": null, "polarisation_of_plasmon_and_onset": "none, as they are those of the mean ε", "lowest_plasmon_eV": null, "interband_onset_eV": null, "reflectance_percent": {"450 nm": 35, "550 nm": 31, "633 nm": 28, "650 nm": 28}, "permittivity_at_633_nm": {"ε1": 9.8, "ε2": 3.6}, "dip_in_reflectance": {"wavelength_nm": 720, "reflectance_percent": 25}, "interband_ε2": {"0.5 eV": 11, "0.75 eV": 14, "1 eV": 9.4, "1.25 eV": 5.4, "1.5 eV": 5.6, "2 eV": 3.8, "3 eV": 9.4, "5 eV": 10}, "colour_CIELAB": {"L*": 63, "a*": -1, "b*": -5, "C*": 5}, "sunlight_absorbed_by_an_opaque_piece_percent": 68, "daylight_through_a_10_nm_film_percent": 53, "width_of_hyperbolic_range_eV": 0.0, "absorption_of_a_small_sphere_in_water_um2_per_um3": {"400 to 700 nm": 6.8, "700 to 1350 nm": 5.6}, "mean_interband_ε2_from_800_to_2500_nm": 9.1}, "ground_state": {"method": "r²SCAN", "program": "dft", "energy_above_hull_meV_per_atom": 0, "magnetic_order": "ferromagnetic"}, "notes_on_the_results": {"notes": ["In this method it is a semimetal, whose few free carriers depend on how the Fermi level is smeared. Their plasma energy comes out about 0.8 eV (1.1 along a, 0.5 along b and 0.6 along c), which is too rough to count as a value, and the plasmon gets none either.", "Up to 8 eV, the mean ε₂ of the transitions between bands has a local peak of 14 at 4.2 eV. It is already over 1 at 0.3 eV, the lowest energy that is looked at, so no onset is given.", "At 633 nm, depending on the polarisation, it reflects 27% along a, 30% along b and 28% along c, a contrast of 2 points by the unrounded values.", "Between 0.5 and 5 eV, a small sphere of it in water absorbs with its most prominent peak at 1.10 eV, where its cross-section for each volume is 6.4 μm² per μm³ and ε is 4.9 + 7.6i for the polarisation that absorbs most. By 5 eV that cross-section has risen further, to 50. The sphere's plasmon needs ε₁ near −3.5 and a small ε₂.", "From 4.51 eV to 5.07 eV, ε₁ is negative for one polarisation and positive for another. But to count as hyperbolic it has to be larger in size than ε₂ in both, and no such range is 0.05 eV wide. Within that stretch it comes nearest at 4.88 eV, where ε is −1.1 + 11i along a, 1.8 + 11i along b and −1.5 + 9.5i along c.", "The remaining notes are on the crystal's structure and ground state.", "r²SCAN puts europium's filled 4f states too high, which often closes a gap, and then makes its magnetic order unreliable. In that functional the crystal's electrons nearly fill whole bands, so the real one may well be a semiconductor."]}, "run_times": {"this_property": ["r²SCAN single point with independent-particle optics (10 atoms, 384 k-points, 114 empty bands, spin-polarised): 33 min on 16 vCPUs (AMD EPYC)."]}}